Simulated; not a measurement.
{"formula": "Tl2Sn2S5", "space_group": "C2/c", "property": "electronic permittivity and Born charges", "method": {"name": "HSE06 perturbation theory, with the ions held, on the structure from r²SCAN+rVV10", "program": "dft", "known_error": "In our tests of HSE06 on 19 crystals without moments, the electronic permittivity was typically 2% from the measured one, and at worst 35% too low."}, "notes": ["The indices and the reflectance, at normal incidence, hold well below the gap and above the vibrations, and the polarisability is by Clausius and Mossotti's relation. A single permittivity is a mean over directions, and the single index and the reflectance follow from the mean electronic permittivity. The principal indices are listed lowest first, and the birefringence is their spread.", "Tensors have x along a and y in the plane of a and b, and a Born tensor is that of the atom at its site's listed position, with a row for each direction of the field. An element's sites are numbered in the structure's order.", "The structure's stability wasn't tested in HSE06.", "The values leave out spin–orbit coupling.", "The remaining notes are on the crystal's structure and ground state.", "The gap in r²SCAN+rVV10 is typically 20 to 30% too narrow, by our tests."], "caution": "Some of these results are doubtful; see the notes after them.", "structure": {"cell": {"a": 11.127, "b": 7.659, "c": 11.554, "beta": 108.38}, "sites": [["Tl", "8f", 0.2205, 0.3263, 0.317], ["Sn", "8f", 0.0934, 0.1577, 0.941], ["S", "4e", 0, 0.674, 0.25], ["S", "8f", 0.0128, 0.1398, 0.1155], ["S", "8f", 0.1962, 0.4515, 0.0396]], "relaxed_in": "r²SCAN+rVV10", "starting_structure": "a measured one from the Crystallography Open Database"}, "values": {"electronic_permittivity": 6.94, "refractive_index": 2.63, "principal_refractive_indices": [2.558, 2.584, 2.758], "birefringence": 0.201, "reflectance_below_the_gap": 0.202, "electronic_polarisability_Å3_per_formula_unit": 37.1, "electronic_permittivity_tensor": [[6.55, 0, -0.07], [0, 6.68, 0], [-0.07, 0, 7.6]], "born_charges_e": [{"site": "Tl", "mean": 2.12, "tensor": [[1.81, 0.23, -0.14], [0.15, 2.04, 0.38], [-0.14, 0.16, 2.5]]}, {"site": "Sn", "mean": 3.84, "tensor": [[3.87, 1.21, 0.32], [1.06, 3.91, 0.23], [0.17, -0.27, 3.74]]}, {"site": "S1", "mean": -2.2, "tensor": [[-1.74, 0, -0.35], [0, -1.94, 0], [-0.11, 0, -2.94]]}, {"site": "S2", "mean": -2.38, "tensor": [[-2.47, -0.62, 0.21], [-0.54, -2.41, -0.37], [0.15, -0.42, -2.24]]}, {"site": "S3", "mean": -2.48, "tensor": [[-2.34, -0.69, -0.21], [-0.71, -2.58, -0.1], [-0.13, -0.05, -2.52]]}]}, "ground_state": {"method": "r²SCAN+rVV10", "program": "dft", "energy_above_hull_meV_per_atom": 10, "magnetic_order": "none"}, "notes_on_the_results": {"notes": ["Those differ slightly, which adds to the error of any difference between the runs, and can by itself fail a check.", "The field's first k-mesh was too coarse, so HSE06's response is from a finer one."]}, "run_times": {"this_property": ["HSE06 single point (18 atoms, 15 k-points): 17 s on 16 vCPUs (AMD EPYC).", "HSE06 DFPT permittivity and Born charges with their ground state (18 atoms, 15 k-points): 17 min on 32 vCPUs (AMD EPYC).", "r²SCAN DFPT permittivity and Born charges with their ground state (18 atoms, 15 k-points): 1.9 min on 16 vCPUs (AMD EPYC).", "r²SCAN DFPT permittivity and Born charges with their ground state (18 atoms, 36 k-points, further k-points of its own for the field's response): 65 s on 16 vCPUs (AMD EPYC).", "HSE06 DFPT permittivity and Born charges with their ground state (18 atoms, 48 k-points, further k-points of its own for the field's response): 4.5 min on 32 vCPUs (AMD EPYC).", "Together these used 12 vCPU-hours."]}}